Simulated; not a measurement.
{"formula": "La2GaBi", "space_group": "Cmcm", "property": "relaxed structure and formation energy", "method": {"name": "r²SCAN+rVV10", "program": "dft"}, "notes": ["The values with spin–orbit coupling rest on a further run, with no atom moved. All the others leave it out.", "The hull is built from a list of measured and predicted phases of these elements, in the same method. Most of those were relaxed by a learned potential and then loosely by DFT, which in a few left the potential's cell as it was.", "Without spin–orbit coupling, which lowers free atoms of Tl, Pb, Bi and Po, the cohesive energy is too high.", "The states at the Fermi level are averaged over about 0.1 eV.", "A label such as La1 counts that element's sites, in the structure's order.", "The formation energy is relative to double hcp La, α-Ga and rhombohedral Bi.", "Our list of phases has no other structure of this formula, so none was compared."], "values": {"formation_energy_eV_per_atom": -0.926, "energy_above_hull_meV_per_atom": 70, "cohesive_energy_eV_per_atom": 4.44, "band_gap_eV": 0.0, "states_at_fermi_level_per_eV_per_atom": 0.44, "unenhanced_sommerfeld_coefficient_mJ_per_K2_per_mol_of_atoms": 1.03, "density_g_per_cm3": 7.04, "volume_Å3_per_atom": 32.79, "magnetic_order": "none", "formation_energy_with_spin_orbit_eV_per_atom": -0.923, "band_gap_with_spin_orbit_eV": 0.0, "states_at_fermi_level_with_spin_orbit_per_eV_per_atom": 0.44, "dimensions_of_bonding": 3, "is_polar": false, "nearest_neighbours_Å": {"Ga–Ga": 2.8, "La–Bi": 3.24}, "neighbours": {"La1": "1 Bi at 3.24 Å, 6 Ga (2 at 3.26 and 4 at 3.31 Å) and 2 La at 3.63 Å", "La2": "5 Bi (4 at 3.26 and 1 at 3.29 Å) and 1 Ga at 3.62 Å", "Ga": "2 Ga at 2.80 Å (107° apart) and 7 La (2 at 3.26, 4 at 3.31 and 1 at 3.62 Å)", "Bi": "6 La (1 at 3.24, 4 at 3.26 and 1 at 3.29 Å) [octahedron, angles 86 to 94°]"}, "lowest_mixture_of_other_formulas": [{"formula": "LaBi", "space_group": "Fm-3m", "share_of_atoms": 0.5, "formation_energy_eV_per_atom": -1.305, "structure_is_from": "the Materials Project"}, {"formula": "LaGa", "space_group": "Cmcm", "share_of_atoms": 0.5, "formation_energy_eV_per_atom": -0.687, "structure_is_from": "the Materials Project"}], "energy_above_that_mixture_meV_per_atom": 70}, "structure": {"cell": {"a": 4.704, "b": 24.824, "c": 4.493}, "sites": [["La", "4c", 0, 0.0574, 0.25], ["La", "4c", 0, 0.3205, 0.25], ["Ga", "4c", 0, 0.4664, 0.25], ["Bi", "4c", 0, 0.1879, 0.25]], "relaxed_in": "r²SCAN+rVV10", "before_relaxation": {"source": "a guess, made by putting other elements into a known structure and scaling its cell", "space_group": "Cmcm", "cell": {"a": 4.628, "b": 25.795, "c": 4.487}, "sites": [["La", "4c", 0, 0.0666, 0.25], ["La", "4c", 0, 0.3112, 0.25], ["Ga", "4c", 0, 0.4677, 0.25], ["Bi", "4c", 0, 0.1886, 0.25]]}}, "notes_on_the_results": {"notes": ["DFT reaches this structure both by itself and after a learned potential has taken the relaxation's first steps. No distortion of lower symmetry was looked for, except any that an order of spins or orbitals brings, so the crystal may be unstable against one.", "No lower state came from starting with parallel spins."], "on_the_method": {"known_error": "On compounds with a large volume per atom in our tests, it missed measured formation enthalpies by 0.06 eV per atom and volumes by 1.7% on average. Its competing phases and elements may have used any of our builds. Put on one zero, their energies agreed within 0.13 meV per atom in nine of ten, but about one magnetic run in fifty ended in another state."}}, "run_times": {"relaxation_and_ground_state": ["The learned potential PET-MAD, first guess at the structure, which DFT may not use (8 atoms): 13 s on 4 vCPUs (AMD EPYC).", "r²SCAN+rVV10 single point, 5 runs (8 atoms): from 9 s (120 k-points, light settings) to 20 s (48 k-points, spin-polarised) on 4 vCPUs (AMD EPYC), summing to 80 s.", "r²SCAN+rVV10 single point (8 atoms, 336 k-points): 13 s on 16 vCPUs (AMD EPYC).", "r²SCAN+rVV10 relaxation (8 atoms, 128 k-points, 5 steps): 12 s on 16 vCPUs (AMD EPYC).", "r²SCAN+rVV10 relaxation (8 atoms, 60 k-points, 5 steps): 19 s on 4 vCPUs (AMD EPYC).", "r²SCAN+rVV10 single point with band energies (8 atoms, 243 k-points, bands at 152 k-points): 14 s on 16 vCPUs (AMD EPYC).", "r²SCAN+rVV10 single point with density of states (8 atoms, 72 k-points, 576-point k-mesh for the density of states): 10 s on 16 vCPUs (AMD EPYC).", "r²SCAN+rVV10+SOC single point with density of states (8 atoms, 72 k-points, 576-point k-mesh for the density of states): 33 s on 16 vCPUs (AMD EPYC).", "Together these used 29 vCPU-minutes."]}}